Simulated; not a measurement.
{"formula": "MgCr2O4", "space_group": "Cmcm", "property": "the elastic constants, and the bulk, shear and Young's moduli", "method": {"name": "small strains, starting from the crystal as relaxed in r²SCAN", "program": "our DFT code", "run_in": "r²SCAN", "as_run": ["Our DFT code strained the relaxed crystal, in r²SCAN."], "in_general": "The cell is strained slightly along each independent direction, its atoms are relaxed, and the elastic constants are read from the stresses, in the ground state's own method and magnetic order. The moduli are Hill's means for a dense polycrystal at 0 K. They say how a perfect crystal gives at first, and nothing of when it yields or breaks. Our DFT code, VASP or ABINIT gives the forces and stresses, and our own scripts fit the constants to them. Outside our DFT code they also relax the atoms, and they correct VASP's stress for its cutoff."}, "notes": ["Our DFT code strained the relaxed crystal, in r²SCAN."], "structure": {"cell": {"a": 2.842, "b": 9.485, "c": 9.674}, "sites": [["Mg", "4c", 0, 0.1129, 0.25], ["Cr", "8f", 0, 0.3677, 0.0713], ["O", "4a", 0, 0, 0], ["O", "4c", 0, 0.4618, 0.25], ["O", "8f", 0, 0.2716, 0.6142]], "relaxed_in": "r²SCAN", "starting_structure": "a calculated one from the Materials Project"}, "values": {"bulk_modulus_in_GPa": 205, "shear_modulus_in_GPa": 106, "Young's_modulus_in_GPa": 272}, "notes_on_the_results": {"notes": ["Elastic constants in GPa (atoms relaxed under strains of about 1%, x along a and y in the plane of a and b, averaged over magnetic domains): C₁₁ = 395, C₁₂ = 124, C₁₃ = 78.1, C₂₂ = 376, C₂₃ = 141, C₃₃ = 386, C₄₄ = 132, C₅₅ = 46.6, C₆₆ = 130.", "A polycrystal, by Hill's mean: bulk modulus 205 GPa, shear modulus 106 GPa, Young's modulus 272 GPa, Poisson's ratio 0.28."]}, "run_times": {"this_calculation": ["Our DFT code, r²SCAN relaxation in a fixed cell for the elastic constants, 9 runs (28 atoms, 90 k-points, spin-polarised): from 17 s (4 steps) to 70 s (5 steps) on 16 vCPUs, summing to 5.5 min."]}}